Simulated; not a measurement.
{"formula": "SrGa4O7", "space_group": "C2/c", "property": "lattice thermal conductivity", "of": {"temperature_K": 600}, "method": {"name": "the phonons' Boltzmann equation with three-phonon, four-phonon and isotope scattering, and wave-like tunnelling between branches, on forces from r²SCAN", "program": "The DFT code, phono3py 4.13 and FourPhonon 1.3, with our own scripts for the force constants", "known_error": "In our test of r²SCAN near 300 K on 44 crystals that are bonded in three dimensions, it lay typically 13% above single crystals' measured values and 50% above polycrystals', and one in ten was off by a factor of 2."}, "notes": ["The conductivity is a mean over directions, for the perfect lattice as it is at 0 K, whether or not that survives to this temperature.", "The force constants were fitted to the forces in 70 randomly displaced supercells, with Born charges found by perturbation theory with r²SCAN.", "The strongest bonds set the cubic forces' share, which says little of a loosely held atom.", "The carriers' medians are weighted by the heat that each mode carries, and that of the free path needn't be the product of the other two. These medians follow whichever modes still carry the heat, so more scattering can raise them.", "Branches are counted from the lowest at each wavevector.", "The phonons' mesh has 270 wavevectors, and a listed mode's share of the heat is that of all its equivalent wavevectors together. The modes nearest Γ also stand for the longer waves that the mesh misses, so their shares, and those of the lowest frequencies, depend on the mesh. The four-phonon rates are sampled at random, so the lifetime and share of a mode that is scattered mostly that way can be far off.", "Tunnelling between branches is in the conductivity, and is left out of the shares of the heat and of the medians. Tunnelling isn't calculated again for any figure in grains, with one isotope or without four-phonon scattering.", "The grains' walls are taken to scatter every phonon.", "Wavevectors q are in the reciprocal axes of the conventional cell.", "The remaining notes are on the crystal's structure and ground state.", "The gap in r²SCAN is typically 20 to 30% too narrow, by our tests."], "values": {"conductivity_W_per_m_K": 2.6, "conductivity_by_axis_W_per_m_K": {"a": 2.3, "b": 2.1, "c": 3.3}, "isotopically_pure_conductivity_W_per_m_K": 2.6, "conductivity_in_100_nm_grains_W_per_m_K": 2.2, "lattice_thermal_diffusivity_mm2_per_s": 0.96, "isochoric_heat_capacity_MJ_per_m3_K": 2.67, "heat_carriers": {"median_free_path_nm": 15, "median_speed_km_per_s": 2.6, "median_lifetime_ps": 4.7, "percent_of_heat_capacity_that_carries_half_the_heat": 0.77}, "frequency_below_which_heat_is_carried_cm-1": {"50%": 53, "90%": 201}, "percent_of_heat_by_frequency_cm-1": {"0 to 50": 47, "50 to 100": 30, "100 to 150": 8, "150 to 200": 5, "200 to 250": 3, "250 to 300": 1, "300 to 350": 1, "over 350": 5}, "percent_of_heat_by_branch": {"1": 24, "2": 28, "3": 18, "4": 3, "5": 2, "6": 2, "7 to 72": 24}, "modes_that_carry_the_most_heat": [{"branch": 2, "at": "q = (0, 1/5, 0)", "equivalent_wavevectors": 2, "frequency_cm-1": 23, "speed_km_per_s": 3.1, "lifetime_ps": 38, "percent_of_heat": 3.0}, {"branch": 2, "at": "q = (0, 0, 1/9)", "equivalent_wavevectors": 2, "frequency_cm-1": 20, "speed_km_per_s": 3.0, "lifetime_ps": 43, "percent_of_heat": 2.9}, {"branch": 1, "at": "q = (1/3, 0, 0)", "equivalent_wavevectors": 2, "frequency_cm-1": 22, "speed_km_per_s": 2.6, "lifetime_ps": 42, "percent_of_heat": 2.7}, {"branch": 3, "at": "q = (0, 1/5, 0)", "equivalent_wavevectors": 2, "frequency_cm-1": 42, "speed_km_per_s": 5.7, "lifetime_ps": 9.7, "percent_of_heat": 2.6}, {"branch": 3, "at": "q = (1/3, 0, 0)", "equivalent_wavevectors": 2, "frequency_cm-1": 50, "speed_km_per_s": 5.6, "lifetime_ps": 8.2, "percent_of_heat": 2.5}, {"branch": 3, "at": "q = (0, 0, 1/9)", "equivalent_wavevectors": 2, "frequency_cm-1": 42, "speed_km_per_s": 6.0, "lifetime_ps": 8.3, "percent_of_heat": 2.1}, {"branch": 2, "at": "q = (1/3, 0, −1/9)", "equivalent_wavevectors": 2, "frequency_cm-1": 31, "speed_km_per_s": 3.1, "lifetime_ps": 22, "percent_of_heat": 1.9}, {"branch": 2, "at": "q = (0, 1/5, 1/9)", "equivalent_wavevectors": 4, "frequency_cm-1": 33, "speed_km_per_s": 3.3, "lifetime_ps": 13, "percent_of_heat": 1.9}], "heat_capacity_weighted_anharmonic_linewidth_percent_of_frequency": 3.9, "cubic_forces_at_classical_thermal_displacements_percent_of_harmonic": 23, "four_phonon_percent_of_heat_carrying_phonons_scattering": 21, "tunnelling_percent_of_conductivity": 23}, "structure": {"cell": {"a": 13.488, "b": 9.215, "c": 5.713, "beta": 105.82}, "sites": [["Sr", "4e", 0, 0.1867, 0.25], ["Ga", "8f", 0.1195, 0.4396, 0.7596], ["Ga", "8f", 0.1684, 0.0881, 0.797], ["O", "4e", 0, 0.4651, 0.25], ["O", "8f", 0.1162, 0.0455, 0.0528], ["O", "8f", 0.1205, 0.2576, 0.6466], ["O", "8f", 0.1887, 0.4375, 0.0947]], "relaxed_in": "r²SCAN", "starting_structure": "a measured one from the Crystallography Open Database"}, "ground_state": {"method": "r²SCAN", "program": "dft", "energy_above_hull_meV_per_atom": 4, "magnetic_order": "none"}, "notes_on_the_results": {"notes": ["The conductivity would be 22% higher without four-phonon scattering, and 1% lower in the relaxation-time approximation.", "Our own correction for the longest sound waves, which phono3py's mesh samples poorly, gives 11% of the conductivity.", "A separate calculation of its harmonic spectrum, by frozen waves, found no imaginary mode at its own wavevectors."]}, "run_times": {"this_property": ["Drawing of randomly displaced supercells: 2 s on 4 vCPUs (AMD EPYC).", "r²SCAN single point, 72 runs: from 7 s (96 atoms, 2 k-points) to 36 s (120 atoms, 2×2×2 k-mesh) on 16 vCPUs (AMD EPYC), summing to 19 min.", "r²SCAN single point, 2 runs (72 atoms, 3 k-points): 19 to 20 s each on 4 vCPUs (AMD EPYC).", "r²SCAN DFPT permittivity and Born charges with their ground state (24 atoms, 32 k-points, further k-points of its own for the field's response): 24 s on 16 vCPUs (AMD EPYC).", "phono3py and FourPhonon, phonon Boltzmann transport with three-phonon scattering and randomly sampled four-phonon processes, after a fit of force constants to given forces (24 atoms, 270 three-phonon q-points): 7.1 min on 16 vCPUs (AMD EPYC).", "Together these used 7.1 vCPU-hours."]}}